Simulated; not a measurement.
{"formula": "Ba3FeNb2O9", "space_group": "C2/m", "property": "orbital make-up of the electronic states", "method": {"name": "r²SCAN+U (U = 2.5 eV on Fe), with Löwdin's projections of the states", "program": "our DFT code", "known_error": "In our tests on eleven compounds of Cr to Ni, VASP's U, which acts on other orbitals than our DFT code's, gave the d states 1 to 9 points more of the valence edge, in one made the lowest empty state another band's, and moved the d states' centre up by up to 0.4 eV and the anion's p down by up to 0.6 in the five where those were compared, while another choice of orbitals often changes a share by 10 to 60% of itself."}, "notes": ["Our DFT code projects the states on free atoms' orbitals, made orthogonal by Löwdin's method, and our own script averages over energy, so counts and shares are approximate.", "A shell's centre is the mean energy of the middle 80% of its filled states, over all its element's atoms, and its marks are the means around their 10% and 90% points. Its count includes its share of the bonds, so a formally empty shell has one too.", "What a shell has below the lowest energy that is counted, as in the 2s bands of N, O and F, is left out, so its count can be short.", "Energies are from the valence-band top, and states are counted down to −12 eV, or −17 for Ba 5p. A shell may have gaps between its marks, so its centre is a mean and needn't be a level. Weight in a distant band can pull a mark far out, and the centre too.", "The U lowers the filled states of the shell that it acts on and raises the empty ones, so these figures depend on its size.", "The shares of the highest filled and the lowest empty state are means over any states that are degenerate with them. Those within 0.3 eV can differ, since a flatter band nearby can outweigh that state.", "The rest of the states lies in shells that aren't named, such as most elements' outer s, or in no orbital, as between the atoms. Most metals' empty p shells aren't projected on, so their neighbours' counts and shares take in part of that weight.", "The empty d shell of Ba is projected on for the shares, and not for the counts.", "The d shell of Ba is wide enough to take in part of the neighbours' states, so its weight in the filled states can be too high.", "These states are calculated without spin–orbit coupling, which would split Ba 5p.", "The remaining notes are on the crystal's structure and ground state.", "In our tests on oxides, the gap in r²SCAN with a U missed measured ones by 0.5 eV on average, and was about as often too wide as too narrow.", "r²SCAN+U can choose the wrong magnetic order, or give one to a crystal that really has none.", "With a U, an order of the d orbitals can distort a crystal far more than it really does."], "caution": "The crystal's structure or ground state is in some doubt; see the notes after the results.", "values": {"filled_shells": {"Ba 5p": {"electrons_per_atom": 5.9, "centre_eV": -12.11, "lower_mark_eV": -12.4, "upper_mark_eV": -10.8}, "Fe 3d": {"electrons_per_atom": 6.1, "centre_eV": -3.6, "lower_mark_eV": -6.0, "upper_mark_eV": -0.5}, "Nb 4d": {"electrons_per_atom": 2.5, "centre_eV": -5.0, "lower_mark_eV": -6.2, "upper_mark_eV": -3.7}, "O 2p": {"electrons_per_atom": 5.0, "centre_eV": -3.62, "lower_mark_eV": -5.7, "upper_mark_eV": -2.1}}, "shares_within_0.3_eV_of_the_valence_band_top_percent": {"Fe 3d": 83, "O 2p": 11, "Nb 4d": 5, "Ba 5d": 1, "the rest": 1}, "shares_within_0.3_eV_of_the_conduction_band_bottom_percent": {"Nb 4d": 65, "O 2p": 15, "Fe 3d": 9, "Ba 5d": 7, "the rest": 4}, "shares_of_the_highest_filled_state_percent": {"Fe 3d": 84, "O 2p": 13, "Nb 4d": 1, "Ba 5d": 1, "the rest": 1}, "shares_of_the_lowest_empty_state_percent": {"Nb 4d": 65, "O 2p": 13, "Fe 3d": 10, "Ba 5d": 7, "the rest": 6}}, "structure": {"cell": {"a": 10.094, "b": 5.762, "c": 7.151, "beta": 90.28}, "sites": [["Ba", "2a", 0, 0, 0], ["Ba", "4i", 0.3346, 0, 0.6649], ["Fe", "2c", 0, 0, 0.5], ["Nb", "4i", 0.3333, 0, 0.176], ["O", "2b", 0, 0.5, 0], ["O", "4e", 0.25, 0.25, 0], ["O", "4i", 0.1746, 0, 0.3222], ["O", "8j", 0.0858, 0.2569, 0.6774]], "relaxed_in": "r²SCAN+U (U = 2.5 eV on Fe)", "starting_structure": "a calculated one, made by putting other elements into a structure from the Materials Project or the Crystallography Open Database and relaxing it with the learned potential PET-OMat"}, "ground_state": {"method": "r²SCAN+U", "program": "our DFT code", "energy_above_hull_meV_per_atom": 0, "magnetic_order": "antiferromagnetic"}, "notes_on_the_results": {"notes": ["The highest energy at which Ba 5p holds most of the states is −11.73 eV, and the next band begins 5.05 eV above that.", "The remaining notes are on the crystal's structure and ground state.", "The crystal's structure is within 0.1 Å of space group P-3m1.", "The crystal's relaxation began in space group P-3m1 with 15 atoms in the primitive cell, and didn't keep that symmetry.", "The lowest calculated mixture of competing phases rests on the fitted energy of Fe, with which that metal's compounds are usually off by 0.1 eV for each of its atoms, and seldom by over 0.3. Alloys and other metal-rich compounds of Fe are left out in r²SCAN+U, and one of them might lower the mixture.", "The electrons with a U may settle in several states, and this is the lowest that a search found in this cell."]}, "run_times": {"this_property": ["Our DFT code, r²SCAN+U single point with density of states, 2 runs (30 atoms, 60 k-points, 480-point k-mesh for the density of states, spin-polarised): 3.1 to 4.8 min each on 16 vCPUs (AMD EPYC).", "Of these, the runs added for the analysis of the shells (methods run: r²SCAN+U) used 77 vCPU-minutes.", "Of these, the runs added for the analysis of the band edges (methods run: r²SCAN+U) used 50 vCPU-minutes.", "A calculation may also rest on runs that weren't added for it."]}}